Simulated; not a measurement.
{"formula": "Sr2Au4Zn3Bi", "space_group": "P-4m2", "property": "optical response and colour of a metal", "method": {"name": "r²SCAN", "program": "dft", "known_error": "In our tests on 21 metals, its reflectance near 633 nm missed the measured one by 4 percentage points in the median, but by 19 to 28 in copper, TiN and AuAl₂, and in an earlier test by 38 in VN."}, "notes": ["The spectrum is that of independent particles, without local fields or spin–orbit coupling. The free electrons' damping isn't calculated, but taken as 0.1 eV. The transitions between bands are smeared by 0.1 eV, and their lifetimes, which would smooth peaks and dips, are left out.", "A reflectance is a flat surface's at normal incidence, and the colour is that of its mirror reflection in daylight. They and ε are means over polarisations. The film is free-standing and has that mean ε, and the sunlight is AM1.5G. The sphere is far smaller than the wavelength, and a value for a range is a mean over photon energy.", "r²SCAN puts the filled d bands of Au too high, so any transitions from them begin too low, in a true metal by some tenths of an eV.", "The lowest plasmon is taken as the first energy at which ε₁ rises through zero with an ε₂ under 2, or under 5 if that zero is sharp. The strongest peak of energy loss can lie far higher. Over 8 eV ε₁ often grazes zero, so the plasmon can be many eV wide, and another zero could have counted. Its energy hasn't been tested against measurement."], "values": {"unscreened_plasma_energy_of_free_electrons_eV": 4.21, "least_unscreened_plasma_energy_over_polarisations_eV": 2.69, "polarisation_of_plasmon_and_onset": "across c", "lowest_plasmon_eV": 9.51, "interband_onset_eV": null, "reflectance_percent": {"450 nm": 69, "550 nm": 70, "633 nm": 69, "650 nm": 69}, "permittivity_at_633_nm": {"ε1": -13, "ε2": 18}, "interband_ε2": {"0.5 eV": 101, "0.75 eV": 57, "1 eV": 50, "1.25 eV": 33, "1.5 eV": 27, "2 eV": 17, "3 eV": 5.0, "5 eV": 5.4}, "plasmonic_quality_−ε1/ε2_at_633_nm": 0.76, "colour_CIELAB": {"L*": 87, "a*": -1, "b*": 1, "C*": 2}, "sunlight_absorbed_by_an_opaque_piece_percent": 30, "daylight_through_a_10_nm_film_percent": 27, "width_of_hyperbolic_range_eV": 0.0, "absorption_of_a_small_sphere_in_water_um2_per_um3": {"400 to 700 nm": 23, "700 to 1350 nm": 3.9}, "mean_interband_ε2_from_800_to_2500_nm": 50}, "structure": {"cell": {"a": 4.579, "c": 10.877}, "sites": [["Sr", "2g", 0, 0.5, 0.2361], ["Au", "1a", 0, 0, 0], ["Au", "1b", 0.5, 0.5, 0], ["Au", "2g", 0, 0.5, 0.658], ["Zn", "1c", 0.5, 0.5, 0.5], ["Zn", "2g", 0, 0.5, 0.8886], ["Bi", "1d", 0, 0, 0.5]], "relaxed_in": "r²SCAN", "starting_structure": "a calculated one from the Alexandria database"}, "ground_state": {"method": "r²SCAN", "program": "dft", "energy_above_hull_meV_per_atom": 78, "magnetic_order": "none"}, "notes_on_the_results": {"notes": ["The free electrons' plasma energy is 4.21 eV (4.8 across c and 2.7 along c). The plasmon is given for light polarised across c, where the crystal conducts best. That polarisation's ε₁ first rises through zero at 4.27 eV, but with an ε₂ of 4.6 that is too damped to count as a plasmon. With such a loss a zero counts only if its width is under a fifth of its energy, and this one's width is more than that energy. The lowest zero that is sharp, or has little loss, is the plasmon at 9.51 eV.", "Up to 8 eV, the mean ε₂ of the transitions between bands has local peaks of 103 at 0.5 eV and 5.6 at 4.5 eV. For light polarised across c, the ε₂ of the transitions between bands is already over 1 at 0.3 eV, the lowest energy that is looked at, so no onset is given. A clear window, in which it stays under 1 just above the plasmon, is looked for only where the plasmon lies under 5 eV.", "At 633 nm, depending on the polarisation, it reflects 71% across c and 66% along c, a contrast of 5 points.", "Between 0.5 and 5 eV, a small sphere of it in water absorbs with its most prominent peak at 3.76 eV, where its cross-section for each volume is 78 μm² per μm³ and ε is −2.4 + 4.2i for the polarisation that absorbs most. The sphere's plasmon needs ε₁ near −3.5 and a small ε₂.", "From 4.31 eV to 5.04 eV, ε₁ is negative for one polarisation and positive for another, and that is the widest of several such stretches. But to count as hyperbolic it has to be larger in size than ε₂ in both, and no such range is 0.05 eV wide. Within that stretch it comes nearest at 4.52 eV, where ε is −0.55 + 5.2i across c and 0.21 + 6.4i along c."]}, "run_times": {"this_property": ["r²SCAN single point with independent-particle optics (10 atoms, 256 k-points, 128-point k-mesh for the optics, 151 bands, k·p interpolation between the k-points): 2.2 min on 4 vCPUs (AMD EPYC)."]}}